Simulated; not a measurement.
{"formula": "Ti5MnPt6", "space_group": "Immm", "property": "magnetic moments under pressure", "method": {"name": "r²SCAN, from cells of slightly less and more volume with the shape and atoms relaxed, at 0 K", "program": "dft", "known_error": "In our tests of r²SCAN on three strongly magnetic metals, the net moment's fall with pressure was within 12% of the measured one in two of them, but three times too small in YFe₂, and in 29 crystals whose d ln m/d ln V was 1 or more, another meta-GGA found no magnetic order in half, and typically differed by a factor of two in the rest."}, "notes": ["The values leave out spin–orbit coupling.", "The remaining notes are on the crystal's structure and ground state.", "r²SCAN can give a metal moments that are too large, or that the real one lacks, and can choose the wrong order."], "structure": {"cell": {"a": 3.978, "b": 7.692, "c": 11.948}, "sites": [["Ti", "2a", 0, 0, 0], ["Ti", "4i", 0, 0, 0.333], ["Ti", "4j", 0.5, 0, 0.1665], ["Mn", "2d", 0.5, 0, 0.5], ["Pt", "4h", 0, 0.2499, 0.5], ["Pt", "8l", 0, 0.2507, 0.1668]], "relaxed_in": "r²SCAN", "starting_structure": "a calculated one from the Alexandria database"}, "values": {"log_moment_slope_with_log_volume": 0.73, "hydrostatic_bulk_modulus_GPa": 201}, "ground_state": {"method": "r²SCAN", "program": "dft", "energy_above_hull_meV_per_atom": 19, "magnetic_order": "ferrimagnetic"}, "notes_on_the_results": {"notes": ["With 2% less and more volume (steps of 0.02 in ln V), and the shape and atoms relaxed, in the same magnetic order, the pressure changes by +4.22 and −3.83 GPa, which is a bulk modulus of 201 GPa. Each 1% of volume changes a by 0.38%, b by 0.26% and c by 0.36%.", "The integral of the spin density's size, which is 0.70 μB per atom, changes by −1.47% when squeezed and by +1.45% when stretched, so d ln m/d ln V is 0.73. The net moment changes by 0.000 and −0.009 μB per formula unit."]}, "run_times": {"this_property": ["r²SCAN relaxation in a fixed cell, 6 runs (12 atoms, 540 k-points, spin-polarised): from 42 s (2 steps) to 75 s (3 steps) on 16 vCPUs (Intel Xeon), summing to 6.1 min."]}}